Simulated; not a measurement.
{"formula": "Mg5Pd2Ag", "space_group": "Pbam", "property": "plasma frequency and Fermi velocity", "method": {"name": "r²SCAN", "program": "The DFT code and BoltzTraP2 26.3.1", "known_error": "In our tests on 28 metals, its plasma frequencies missed the measured ones by 13% in the median and were mostly too high, most of all in the magnets Fe and FeSn, at 1.7 and 2.6 times the measured."}, "notes": ["BoltzTraP2 interpolated the bands from 2268 irreducible k-points. The sums over the Fermi surface are at 300 K, without spin–orbit coupling. The plasma frequency is Drude's, unscreened. All electrons are taken to have one mean free path λ, which isn't calculated. Correlations that make electrons heavier are left out."], "values": {"plasma_frequency_eV": 6.1, "rms_fermi_velocity_1e5_m_per_s": 8.97, "resistivity_times_mean_free_path_1e-16_ohm_m2": 12.6, "lowest_plasma_frequency_eV": 5.83, "highest_plasma_frequency_eV": 6.52, "resistivity_times_mean_free_path_along_best_axis_1e-16_ohm_m2": 11.5, "resistivity_times_mean_free_path_along_worst_axis_1e-16_ohm_m2": 13.3}, "structure": {"cell": {"a": 5.692, "b": 11.166, "c": 4.421}, "sites": [["Mg", "2a", 0, 0, 0], ["Mg", "4g", 0.1009, 0.2626, 0], ["Mg", "4h", 0.187, 0.6123, 0.5], ["Pd", "4h", 0.1734, 0.8638, 0.5], ["Ag", "2c", 0, 0.5, 0]], "relaxed_in": "r²SCAN", "starting_structure": "a calculated one from the Alexandria database"}, "ground_state": {"method": "r²SCAN", "program": "dft", "energy_above_hull_meV_per_atom": 41, "magnetic_order": "none"}, "notes_on_the_results": {"notes": ["The plasma frequency is 6.52 eV along c, 5.93 along b and 5.83 along a, with a root mean square of 6.10. On their own k-mesh, these sums have 0.31 states per eV and atom at the Fermi level.", "The resistivity times λ is 11.5 × 10⁻¹⁶ Ω m² along c, 13.1 along b and 13.3 along a, with a harmonic mean of 12.6."]}, "run_times": {"this_property": ["r²SCAN single point with band energies, 11 runs (16 atoms, 168 k-points): from 18 s (bands at 56 k-points) to 60 s (bands at 891 k-points) on 16 vCPUs (Intel Xeon), summing to 7.6 min.", "BoltzTraP2, band interpolation and Boltzmann transport, 5 runs (16 atoms, 9 bands): from 8 s (56 irreducible k-points) to 33 s (2,268 irreducible k-points) on 4 vCPUs (Intel Xeon), summing to 74 s.", "Together these used 2.1 vCPU-hours."]}}